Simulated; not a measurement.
{"formula": "YCu2ScO4", "space_group": "P-3m1", "property": "dielectric response", "method": {"name": "r²SCAN perturbation theory, at 0 K", "program": "dft", "known_error": "In our tests against measurements, in r²SCAN, electronic permittivities over 5, in transition metals' compounds, were typically 16% too high (12 crystals), and static ones under 20 in those compounds were 13% off (10, mostly measured at room temperature)."}, "notes": ["Our six compounds of Cu had electronic permittivities 15 to 38% too high.", "The indices and the reflectance, at normal incidence, hold well below the gap and above the vibrations, and the polarisability is by Clausius and Mossotti's relation. A single permittivity is a mean over directions, and the single index and the reflectance follow from the mean electronic permittivity. The principal indices are listed lowest first, and the birefringence is their spread.", "Tensors have x along a and y in the plane of a and b, and a Born tensor is that of the atom at its site's listed position, with a row for each direction of the field. An element's sites are numbered in the structure's order.", "The listed frequencies are harmonic, at Γ and transverse, with each degenerate set given once. Stability away from Γ wasn't calculated.", "The remaining notes are on the crystal's structure and ground state.", "r²SCAN binds monovalent Cu in oxides too weakly against divalent Cu and the metal, by about 0.1 eV for each Cu atom in our test against measurement. So it makes Cu₂O unstable against CuO and Cu, though the real one is stable.", "r²SCAN puts Cu's and Ag's filled d levels too high, so such a compound's gap is typically 0.8 to 1.5 eV too narrow, and can close."], "caution": "Some of these results are doubtful; see the notes after them.", "structure": {"cell": {"a": 3.381, "c": 11.348}, "sites": [["Y", "1a", 0, 0, 0], ["Cu", "2d", "1/3", "2/3", 0.2569], ["Sc", "1b", 0, 0, 0.5], ["O", "2d", "1/3", "2/3", 0.0969], ["O", "2d", "1/3", "2/3", 0.4165]], "relaxed_in": "r²SCAN", "starting_structure": "a calculated one from the Open Quantum Materials Database"}, "values": {"static_permittivity": 12.8, "electronic_permittivity": 5.09, "ionic_permittivity": 7.75, "refractive_index": 2.26, "principal_refractive_indices": [2.139, 2.311, 2.311], "birefringence": 0.171, "reflectance_below_the_gap": 0.149, "electronic_polarisability_Å3_per_formula_unit": 15.5, "static_permittivity_tensor": [[15.3, 0, 0], [0, 15.3, 0], [0, 0, 7.95]], "electronic_permittivity_tensor": [[5.34, 0, 0], [0, 5.34, 0], [0, 0, 4.58]], "born_charges_e": [{"site": "Y", "mean": 3.95, "tensor": [[4.13, 0, 0], [0, 4.13, 0], [0, 0, 3.6]]}, {"site": "Cu", "mean": 0.52, "tensor": [[0.12, 0, 0], [0, 0.12, 0], [0, 0, 1.3]]}, {"site": "Sc", "mean": 4.0, "tensor": [[4.45, 0, 0], [0, 4.45, 0], [0, 0, 3.1]]}, {"site": "O1", "mean": -2.27, "tensor": [[-2.14, 0, 0], [0, -2.14, 0], [0, 0, -2.53]]}, {"site": "O2", "mean": -2.22, "tensor": [[-2.27, 0, 0], [0, -2.27, 0], [0, 0, -2.12]]}], "infrared_active_frequencies_cm-1": [44, 130, 222, 277, 300, 348, 624, 687], "permittivity_that_each_adds": [0.05, 1.33, 0.05, 2.64, 0.54, 2.6, 0.53, 0.0], "other_optical_frequencies_cm-1": [108, 224, 371, 402, 688, 737], "highest_polar_longitudinal_frequency_cm-1": 733}, "ground_state": {"method": "r²SCAN", "program": "dft", "energy_above_hull_meV_per_atom": 59, "magnetic_order": "none"}, "notes_on_the_results": {"notes": ["The k-mesh may be coarse for the vibrations. It wasn't refined further, since a small error in their forces would change the static permittivity by under 4%.", "Of the 7.75 that the ions add to the mean permittivity, 2.64 comes from the vibration at 277 cm⁻¹ (kinetic energy 67% O and 29% Sc), 2.60 from that at 348 cm⁻¹ (78% O and 20% Y) and 1.33 from that at 130 cm⁻¹ (56% Cu, 26% Sc and 14% Y). The polar vibrations' mean frequency, weighted by what each adds and taken over inverse squares, is 232 cm⁻¹. That leaves out those under 130 cm⁻¹, which together add only 0.05.", "The lowest optical vibration's kinetic energy is 36% Y, 31% O and 31% Sc, and the highest one's 84% O and 16% Cu.", "The structure's symmetry forbids piezoelectricity."]}, "run_times": {"this_property": ["r²SCAN DFPT Γ-point phonons, permittivity and Born charges with their ground state (8 atoms, 144 k-points, further k-points of its own for the field's response): 16 s on 16 vCPUs (AMD EPYC)."]}}